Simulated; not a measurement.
{"formula": "C6H14Cl4N4", "space_group": "Pnnm", "property": "refractive index and optical absorption", "method": {"name": "r²SCAN+rVV10 by independent particles, moved to HSE06's gap, without excitons, local fields, phonons or spin–orbit coupling", "program": "dft", "known_error": "In our tests on three crystals of molecules or rare-gas atoms the refractive index was 6 to 9% too high, partly because their relaxed cells are denser than the measured ones."}, "notes": ["Local fields, which are strong in a molecule or a molecular ion, would lower the index most along its bonds, and can halve the birefringence.", "The onsets rest on HSE06's gap, which is too narrow in such crystals, and leave out excitons, which lower a real edge and so take back much of that error, or reverse it. In our two tests, that gap lay 0.3 and 0.4 eV above the measured edge of absorption.", "Coordinates of k are in the reciprocal axes of the conventional cell.", "The remaining notes are on the crystal's structure and ground state.", "In a crystal of molecules, the gap in r²SCAN+rVV10 was typically 35 to 45% narrower than by G₀W₀ in our tests."], "structure": {"cell": {"a": 7.956, "b": 9.686, "c": 7.27}, "sites": [["C", "4e", 0, 0, 0.1893], ["C", "8h", 0.1366, 0.0536, 0.0954], ["H", "4e", 0, 0, 0.3381], ["H", "8h", 0.1217, 0.6389, 0.3646], ["H", "8h", 0.1896, 0.5281, 0.1977], ["H", "8h", 0.23, 0.1884, 0.2854], ["N", "8h", 0.2267, 0.6055, 0.2928], ["Cl", "4g", 0.1706, 0.384, 0], ["Cl", "4g", 0.3961, 0.8013, 0]], "relaxed_in": "r²SCAN+rVV10", "starting_structure": "a measured one from the Crystallography Open Database"}, "values": {"refractive_index_at_long_wavelengths": 1.76, "electronic_permittivity": 3.11, "refractive_index_at_589_nm": 1.8, "refractive_index_at_589_nm_by_polarisation": {"along a": 1.81, "along b": 1.71, "along c": 1.87}, "birefringence_at_long_wavelengths": 0.145, "birefringence_at_589_nm": 0.161, "abbe_number": 32, "onset_of_direct_absorption_at_1_per_μm_eV": 4.98, "onset_above_band_gap_eV": 0.02, "onset_of_direct_absorption_at_10_per_μm_eV": 5.15, "direct_absorption_at_589_nm_per_μm": 0, "efficiency_of_an_ideal_solar_cell_0.5_μm_thick_by_direct_absorption_percent": 0.0}, "ground_state": {"method": "r²SCAN+rVV10", "program": "dft", "energy_above_hull_meV_per_atom": 131, "magnetic_order": "none"}, "notes_on_the_results": {"notes": ["Every transition is moved up by 0.89 eV, which makes the least direct gap 4.98 eV, as in HSE06. That is also its band gap, to within 0.02 eV.", "The transition across r²SCAN+rVV10's least direct gap, at the zone-boundary point k = (0.5, 0.5, 0), is weak: its Kane energy 2|p|²/m is 0.18 eV, as a mean over polarisations (0.29 along a, 0.26 along b and 0.00 along c). Several states lie at each end, and the Kane energy is summed over those at one end. The first transition at that point whose mean Kane energy is 1 eV or more lies 0.34 eV higher.", "The polarisations' onsets lie close together: their spread, from where one reaches 1 per μm to where all do, is 0.01 eV.", "Up to 12 eV, the mean ε₂, smoothed by 0.1 eV, has 5 peaks, of which the lowest in energy and the most prominent are 2.9 at 5.3 eV, 3.1 at 6.1 eV, 1.8 at 6.9 eV and 3.9 at 11.1 eV."]}, "run_times": {"this_property": ["HSE06 single point with band energies (56 atoms, 12 k-points, bands at 10 k-points): 31 s on 16 vCPUs (AMD EPYC).", "r²SCAN+rVV10 single point with independent-particle optics (56 atoms, 36 k-points, 222 bands, k·p interpolation between the k-points): 27 s on 16 vCPUs (AMD EPYC).", "r²SCAN+rVV10 single point with independent-particle optics (56 atoms, 36 k-points, 1 k-point for the optics, 85 empty bands): 19 s on 16 vCPUs (AMD EPYC).", "Together these used 21 vCPU-minutes."]}}